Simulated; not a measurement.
{"material": "Ta₅Si₃ on 3C-SiC(110)", "family": "contacts to silicon carbide", "design": {"semiconductor": "3C-SiC", "face": "(110)", "contact": "Ta5Si3"}, "name": "Ta₅Si₃ on 3C-SiC(110)", "semiconductor": "3C-SiC", "semiconductor_face": "(110)", "contact": "Ta5Si3", "contact_structure": "relaxed from COD 1528331", "contact_space_group": "I4/mcm", "spin": "none, so any magnetic order is left out", "terminating_element": null, "segregated_element": null, "method": "Periodic cells of alternating semiconductor and contact, each with two interfaces and its own orientation of the contact, which takes the strain. The learned potential PET-MAD chose each cell's endings and arrangement. Our DFT code then relaxed all but the semiconductor's middle in r²SCAN (PAW, 480 eV). A barrier joins r²SCAN's Fermi level to the bulk's HSE06 band edges through the electrostatic potential in that middle, with spin–orbit coupling in the valence edge. It and the interface energy are means of the cell's two interfaces. The interface energy is against the bulk semiconductor and the strained contact, whose strain energy is the learned potential's, at the chemical potentials given, which are in the middle of any range that is left free, and against the pure element for any added atoms. That with no reservoir has each cell at the potentials that favour it least, of those that the two crystals allow. A relaxation has settled once its forces are under 0.12 eV/Å and the next step promises under 0.03 eV, or once they are under 0.35 eV/Å and two steps have gained under 0.03 eV.", "check_against_measurements": {"summary": "This method failed its comparison with measurements on such contacts. Against 8 published barriers of cleanly laid or reacted contacts on bare 6H-SiC, it was 0.39 eV off (root mean square), and 0.18 eV too high on average. Seven more, on oxygen-covered 3C-SiC, were 0.71 eV too low. Over all 15, the difference between two contacts was 0.51 eV off, which is worse than the 0.41 eV of predicting none, and had the right sign in only 12 of 23 pairs that differ by 0.2 eV or more. Most compounds, and interface energies, are unchecked. The calculated gaps are 0.11 to 0.14 eV under the measured ones in Hara's thesis (Kyoto University). So these values are this method's, and aren't known to be a real contact's.", "properties": {}}, "notes": ["with one cell, the barrier is that of the arrangement found, and another search could give a different one", "every interface is clean and at 0 K; the search lets the outer 3 to 4 Å of each crystal mix, which for a reactive metal can take up most or all of the contact, as that may be only 11 Å thick", "the search is short and can miss the lowest arrangement, and the barriers have no image lowering or band bending", "the k-mesh is shifted to leave out the zone's centre, so states at a band's very edge aren't sampled; a negative barrier means that the Fermi level lies in the band, and its size is rough", "VASP supplied the band edges' small steps from the k-mesh to the true extrema, and the spin–orbit shift"], "electron_barrier_eV": 0.37, "hole_barrier_eV": 1.86, "hse06_band_gap_eV": 2.22, "interface_energy_J_per_m2": 2.55, "interface_energy_with_no_reservoir_J_per_m2": 2.57, "values_are": "means over the cells", "cells_without_a_result": 0, "barrier_standard_error_eV": 0.27, "barrier_standard_error_is": "from the 0.27 eV by which such a contact's cells usually scatter", "chemical_potentials_against_the_elements_eV": {"Si": -0.36, "C": -0.36, "Ta": -0.86}, "cells": [{"contact_face": "(110)", "contact_strains_percent": [3.8, -5.7], "area_angstrom2": 53.6, "formula": "C48Si64Ta26", "electron_barrier_eV": 0.37, "hole_barrier_eV": 1.86, "interface_energy_J_per_m2": 2.55, "k_mesh": [4, 4, 1], "largest_force_eV_per_angstrom": 0.05, "relaxation_settled": true, "thickest_mixed_layer_angstrom": 0.0, "contact_atoms": 42, "contact_atoms_over_3.6_angstrom_from_the_semiconductors": 28, "structure_from_the_learned_potential": {"lattice_angstrom": [[6.157, 4.354, 0.0], [-6.157, 4.354, 0.0], [1.533, 2.173, 31.068]], "species": ["Si", "Ta", "Ta", "Si", "Si", "Ta", "Ta", "Ta", "Ta", "Si", "C", "Si", "Si", "C", "C", "C", "Si", "Si", "Si", "C", "C", "C", "C", "Si", "Si", "Si", "Si", "C", "Si", "C", "Si", "C", "Si", "C", "Si", "C", "Si", "C", "Si", "C", "Si", "C", "Si", "C", "Si", "C", "Si", "C", "Si", "C", "Si", "C", "Si", "C", "Si", "C", "Si", "C", "Si", "C", "Si", "C", "Si", "C", "Si", "C", "Si", "C", "Si", "C", "Si", "C", "Si", "C", "Si", "C", "Si", "C", "Si", "C", "Si", "C", "Si", "C", "Si", "C", "Si", "C", "Si", "C", "Si", "Si", "Si", "C", "C", "C", "C", "Si", "Si", "Si", "C", "C", "C", "Si", "Si", "C", "Si", "Ta", "Ta", "Ta", "Ta", "Si", "Si", "Ta", "Ta", "Si", "Ta", "Ta", "Ta", "Ta", "Si", "Si", "Si", "Ta", "Ta", "Ta", "Ta", "Si", "Si", "Ta", "Ta", "Si", "Ta", "Ta", "Ta", "Ta", "Si", "Si"], "cartesian_positions_angstrom": [[0.005, 0.0, -12.043], [-1.864, 4.338, -11.77], [1.88, 4.338, -11.771], [-3.002, 2.136, -10.947], [3.021, 2.133, -10.946], [0.005, 2.162, -10.778], [0.001, 6.571, -10.72], [4.359, 4.295, -10.162], [-4.349, 4.296, -10.165], [0.022, 4.401, -9.826], [-0.002, 7.688, -8.521], [-1.636, 2.19, -8.496], [1.64, 2.187, -8.494], [3.17, 3.286, -8.444], [-3.17, 3.283, -8.446], [0.003, 3.187, -8.434], [-1.496, 6.539, -8.42], [1.492, 6.538, -8.419], [-0.0, 0.048, -6.97], [-1.524, 5.391, -6.939], [1.524, 5.392, -6.938], [-1.548, 1.109, -6.928], [1.549, 1.107, -6.926], [-3.102, 4.344, -6.935], [3.104, 4.346, -6.935], [0.0, 4.302, -6.911], [1.534, 6.532, -5.391], [-0.0, 3.252, -5.375], [-1.534, 6.532, -5.391], [-3.082, 3.264, -5.385], [-1.544, 2.178, -5.379], [3.082, 3.264, -5.386], [1.544, 2.179, -5.378], [-0.0, 7.632, -5.422], [-3.079, 4.354, -3.848], [1.539, 5.442, -3.848], [0.0, 0.0, -3.848], [-1.539, 5.442, -3.848], [0.0, 4.354, -3.848], [-1.539, 1.088, -3.848], [3.079, 4.354, -3.848], [1.539, 1.088, -3.848], [-1.539, 6.531, -2.309], [-3.079, 3.265, -2.309], [1.539, 2.177, -2.309], [0.0, 7.619, -2.309], [1.539, 6.531, -2.309], [0.0, 3.265, -2.309], [-1.539, 2.177, -2.309], [3.079, 3.265, -2.309], [-6.157, 4.354, -0.77], [-1.539, 5.442, -0.77], [3.079, 4.354, -0.77], [1.539, 1.088, -0.77], [-3.079, 4.354, -0.77], [1.539, 5.442, -0.77], [0.0, 4.354, -0.77], [-1.539, 1.088, -0.77], [1.539, 2.177, 0.77], [0.0, 7.619, 0.77], [-1.539, 2.177, 0.77], [3.079, 3.265, 0.77], [-1.539, 6.531, 0.77], [-3.079, 3.265, 0.77], [1.539, 6.531, 0.77], [0.0, 3.265, 0.77], [3.079, 4.354, 2.309], [1.539, 1.088, 2.309], [0.0, 4.354, 2.309], [-1.539, 1.088, 2.309], [-6.157, 4.354, 2.309], [-1.539, 5.442, 2.309], [-3.079, 4.354, 2.309], [1.539, 5.442, 2.309], [-1.539, 2.177, 3.848], [3.079, 3.265, 3.848], [1.539, 6.531, 3.848], [0.0, 3.265, 3.848], [1.539, 2.177, 3.848], [0.0, 7.619, 3.848], [-1.539, 6.531, 3.848], [-3.079, 3.265, 3.848], [0.005, 4.354, 5.391], [-1.543, 1.086, 5.384], [-3.073, 4.355, 5.378], [1.539, 5.455, 5.423], [3.073, 4.354, 5.391], [-4.617, 5.429, 5.375], [-0.005, 0.002, 5.379], [-1.536, 5.441, 5.385], [1.54, 2.123, 6.913], [-1.563, 2.167, 6.935], [-1.515, 6.521, 6.936], [-3.069, 3.284, 6.926], [-0.01, 7.638, 6.927], [0.016, 3.213, 6.937], [3.063, 3.214, 6.938], [1.539, 6.578, 6.97], [0.045, 4.362, 8.416], [3.032, 4.363, 8.417], [-4.617, 5.358, 8.44], [-1.447, 5.457, 8.445], [4.526, 5.459, 8.445], [-2.979, 4.362, 8.494], [6.057, 4.362, 8.497], [1.538, 5.509, 8.522], [1.539, 2.224, 9.828], [-0.263, 6.47, 10.167], [-2.806, 2.117, 10.17], [1.544, 4.394, 10.719], [-4.611, 4.338, 10.779], [-1.612, 4.314, 10.948], [4.694, 4.312, 10.95], [-0.333, 2.164, 11.775], [-2.747, 6.518, 11.775], [1.541, 6.528, 12.044], [-0.323, 7.957, 13.25], [3.428, 5.076, 13.22], [-2.752, 3.605, 13.252], [-0.347, 5.073, 13.221], [-4.618, 5.354, 13.192], [1.54, 3.344, 13.172], [1.541, 6.51, 14.392], [-0.275, 2.168, 14.766], [-2.802, 6.521, 14.765], [1.542, 4.339, 15.532], [-4.617, 4.338, 15.539], [-1.537, 4.345, 15.535], [4.62, 4.345, 15.534], [-2.801, 2.167, 16.307], [-0.275, 6.52, 16.307], [1.54, 2.157, 16.678], [-0.326, 3.601, 17.817], [-2.732, 5.074, 17.848], [3.408, 3.603, 17.819], [-0.345, 0.718, 17.847], [1.54, 5.349, 17.88], [-4.616, 3.34, 17.9]]}, "structure_relaxed_in_r2scan": {"lattice_angstrom": [[6.157, 4.354, 0.0], [-6.157, 4.354, 0.0], [1.538, 2.161, 31.138]], "species": ["Si", "Ta", "Ta", "Si", "Si", "Ta", "Ta", "Ta", "Ta", "Si", "C", "Si", "Si", "C", "C", "C", "Si", "Si", "Si", "C", "C", "C", "C", "Si", "Si", "Si", "Si", "C", "Si", "C", "Si", "C", "Si", "C", "Si", "C", "Si", "C", "Si", "C", "Si", "C", "Si", "C", "Si", "C", "Si", "C", "Si", "C", "Si", "C", "Si", "C", "Si", "C", "Si", "C", "Si", "C", "Si", "C", "Si", "C", "Si", "C", "Si", "C", "Si", "C", "Si", "C", "Si", "C", "Si", "C", "Si", "C", "Si", "C", "Si", "C", "Si", "C", "Si", "C", "Si", "C", "Si", "C", "Si", "Si", "Si", "C", "C", "C", "C", "Si", "Si", "Si", "C", "C", "C", "Si", "Si", "C", "Si", "Ta", "Ta", "Ta", "Ta", "Si", "Si", "Ta", "Ta", "Si", "Ta", "Ta", "Ta", "Ta", "Si", "Si", "Si", "Ta", "Ta", "Ta", "Ta", "Si", "Si", "Ta", "Ta", "Si", "Ta", "Ta", "Ta", "Ta", "Si", "Si"], "cartesian_positions_angstrom": [[0.001, 0.038, -12.063], [-1.861, 4.379, -11.787], [1.863, 4.379, -11.786], [-2.976, 2.157, -11.009], [2.979, 2.156, -11.008], [0.001, 2.195, -10.775], [-0.001, 6.602, -10.738], [4.347, 4.288, -10.207], [-4.345, 4.288, -10.208], [0.002, 4.453, -9.787], [-0.001, 7.72, -8.529], [-1.65, 2.166, -8.483], [1.649, 2.165, -8.483], [3.173, 3.276, -8.436], [-3.174, 3.276, -8.437], [-0.0, 3.175, -8.449], [-1.475, 6.557, -8.428], [1.473, 6.557, -8.429], [-0.001, 0.053, -6.962], [-1.523, 5.396, -6.948], [1.522, 5.396, -6.948], [-1.552, 1.104, -6.911], [1.551, 1.104, -6.911], [-3.101, 4.343, -6.932], [3.1, 4.343, -6.932], [-0.0, 4.304, -6.913], [1.537, 6.532, -5.397], [0.0, 3.254, -5.374], [-1.537, 6.532, -5.398], [-3.08, 3.266, -5.38], [-1.546, 2.182, -5.376], [3.08, 3.267, -5.38], [1.547, 2.182, -5.377], [0.0, 7.628, -5.42], [-3.079, 4.354, -3.848], [1.539, 5.442, -3.848], [0.0, 0.0, -3.848], [-1.539, 5.442, -3.848], [0.0, 4.354, -3.848], [-1.539, 1.088, -3.848], [3.079, 4.354, -3.848], [1.539, 1.088, -3.848], [-1.539, 6.531, -2.309], [-3.079, 3.265, -2.309], [1.539, 2.177, -2.309], [0.0, 7.619, -2.309], [1.539, 6.531, -2.309], [0.0, 3.265, -2.309], [-1.539, 2.177, -2.309], [3.079, 3.265, -2.309], [-6.157, 4.354, -0.77], [-1.539, 5.442, -0.77], [3.079, 4.354, -0.77], [1.539, 1.088, -0.77], [-3.079, 4.354, -0.77], [1.539, 5.442, -0.77], [0.0, 4.354, -0.77], [-1.539, 1.088, -0.77], [1.539, 2.177, 0.77], [0.0, 7.619, 0.77], [-1.539, 2.177, 0.77], [3.079, 3.265, 0.77], [-1.539, 6.531, 0.77], [-3.079, 3.265, 0.77], [1.539, 6.531, 0.77], [0.0, 3.265, 0.77], [3.079, 4.354, 2.309], [1.539, 1.088, 2.309], [0.0, 4.354, 2.309], [-1.539, 1.088, 2.309], [-6.157, 4.354, 2.309], [-1.539, 5.442, 2.309], [-3.079, 4.354, 2.309], [1.539, 5.442, 2.309], [-1.539, 2.177, 3.848], [3.079, 3.265, 3.848], [1.539, 6.531, 3.848], [0.0, 3.265, 3.848], [1.539, 2.177, 3.848], [0.0, 7.619, 3.848], [-1.539, 6.531, 3.848], [-3.079, 3.265, 3.848], [0.002, 4.354, 5.397], [-1.541, 1.089, 5.378], [-3.072, 4.358, 5.376], [1.539, 5.45, 5.42], [3.076, 4.354, 5.397], [-4.618, 5.429, 5.373], [-0.007, 0.004, 5.376], [-1.538, 5.442, 5.378], [1.539, 2.125, 6.912], [-1.561, 2.164, 6.931], [-1.518, 6.518, 6.931], [-3.067, 3.279, 6.909], [-0.012, 7.632, 6.909], [0.017, 3.216, 6.946], [3.061, 3.217, 6.946], [1.539, 6.582, 6.961], [0.065, 4.376, 8.426], [3.013, 4.377, 8.427], [-4.618, 5.347, 8.446], [-1.445, 5.45, 8.434], [4.523, 5.45, 8.433], [-2.968, 4.339, 8.481], [6.046, 4.339, 8.48], [1.538, 5.54, 8.527], [1.537, 2.267, 9.786], [-0.271, 6.457, 10.204], [-2.803, 2.103, 10.206], [1.54, 4.417, 10.734], [-4.618, 4.361, 10.769], [-1.637, 4.324, 11.005], [4.716, 4.321, 11.005], [-0.324, 2.189, 11.784], [-2.757, 6.543, 11.784], [1.54, 6.558, 12.059], [-0.315, 7.993, 13.277], [3.407, 5.111, 13.245], [-2.763, 3.639, 13.277], [-0.328, 5.111, 13.244], [-4.618, 5.382, 13.193], [1.539, 3.362, 13.17], [1.54, 6.537, 14.417], [-0.266, 2.193, 14.758], [-2.813, 6.546, 14.758], [1.539, 4.357, 15.554], [-4.618, 4.358, 15.58], [-1.539, 4.37, 15.567], [4.618, 4.37, 15.567], [-2.812, 2.192, 16.376], [-0.266, 6.546, 16.375], [1.539, 2.182, 16.717], [-0.315, 3.636, 17.855], [-2.749, 5.108, 17.89], [3.393, 3.636, 17.856], [-0.33, 0.755, 17.89], [1.539, 5.38, 17.94], [-4.618, 3.359, 17.964]]}}], "run_times": ["structure search with the learned potential PET-MAD (138 atoms): 778 s on 16 vCPUs (AMD EPYC).", "r²SCAN relaxation in our DFT code (138 atoms): 86 s on 16 vCPUs (Intel Xeon).", "r²SCAN single point in our DFT code (138 atoms): 239 s on 16 vCPUs (AMD EPYC)."]}